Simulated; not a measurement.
{"film": "amorphous In–Ga–Zn oxide (In:Ga:Zn = 1:1:4)", "defect": "an oxygen vacancy", "method": "Plane-wave PAW DFT in VASP 6.6.1, with the potentials In_d, Ga_d_GW, Zn, O and H, at 450 eV, in a periodic amorphous cell of about 72 metal atoms, made self-consistent at the one k-point (¼, ¼, ¼). Each run begins with a rough one in PBEsol, which in a charged cell gives a BRMIX warning, as it starts from neutral atoms. Every run is a single point at a structure that r²SCAN relaxed in our DFT code, in a cell that a learned potential had quenched. A defect's structure is a minimum from a search about one site. It needn't be the lowest there, nor its charge the stable one. The cell has one defect for about 100 O, and a uniform background cancels any charge. Its O are matched to the perfect film's by the least movement, which also names any vacant site, and a distance from the defect is from the nearest of that site and its H. r²SCAN and LAK are meta-GGAs, and HSE06 is a screened hybrid. A hyperfine coupling, as ESR or ENDOR sees it, is between the cell's one unpaired electron and a nucleus, with the atoms at rest, scalar relativity and no spin–orbit coupling. It has an isotropic (Fermi contact) part and a dipolar one, and its principal values include both. The core's polarisation is included for O, and left out for the metals. The nuclear g-factors are 5.586 for ¹H, −0.758 for ¹⁷O, 1.231 for ¹¹⁵In, 1.344 for ⁶⁹Ga and 0.350 for ⁶⁷Zn, from PySCF's table. An atom's spin is that within its own sphere, so the atoms' spins add up to less than one, and H's small sphere holds only about 37% of a neutral H atom's. The spread is the share of the atoms over which the spin lies, by the participation ratio of their spins' sizes. The pattern's standard deviation is that in field of all the ESR lines together, resolved splittings included, from the couplings of all the cell's In, Ga and H, taken as those isotopes, over all directions, at a g of 2 and in a much greater field. It isn't one line's width, and where one nucleus gives most of it, ESR may see separate lines. In, Ga and Zn count as bonded to O within 2.65, 2.35 and 2.5 Å, and to H within 2.45, 2.2 and 2.25, and H to O within 1.3.", "film's_making": "The film is modelled by 6 cubic, periodic and stoichiometric cells of 156 atoms, with no surface and no hydrogen of their own. A learned potential cooled each from a melt, at 10 K/ps from 1,900 to 700 K, at no pressure. 2 more of this film's cells were dropped for beginning to crystallise. r²SCAN relaxed the cells to zero pressure, though a cube keeps a shear stress of about 1 GPa, and aged them: it put a vacancy (neutral, and +2) or a proton at each O, or a hydride beside each metal atom, relaxed, undid that and relaxed again, and kept any form that was over 0.04 eV lower with no O–O or metal–metal bond. A wider search can still find lower ones. A sputtered or ALD film isn't made so, and its structure may differ.", "known_errors": "Such a form is almost never the stable one, and many sites have none. Of about 2,100, 99% lay over the mean of the two neighbouring charges in HSE06, and a neutral H atom by 1.7 to 3.2 eV. In eight small radicals in r²SCAN, each element's largest principal values were on average within 3% of those of PySCF with all electrons. In another, whose spin lies in a p orbital of O, r²SCAN's isotropic part there was 50% too large, and HSE06's 4%. At a Zn with spin in its d shell, the core's term that is left out can exceed the isotropic coupling. In six defects' cells in r²SCAN, four k-points moved the largest isotropic coupling by at most 3%, though in three the gap closed, so a larger cell, which wasn't tried, might not hold the electron so. LAK's and HSE06's values are at r²SCAN's structure, and would differ at their own. No second code has repeated a film.", "lab_check": "Against the largest principal values at ten nuclei, of interstitial Zn in ZnSe, H in CaF₂, muonium in MgO and the radicals ZnH, GaO and InO, HSE06's median miss was 5%, with eight within 30%, which passes our bars of 15% and three quarters. r²SCAN's was 5%, and LAK's 6%. But the only Ga and In among them, in GaO and InO, were 46 and 68% too small in HSE06, 30 and 44% in r²SCAN, and 10 and 12% in LAK. We found no measured coupling of a vacancy, or in a film.", "series": "Hyperfine couplings: oxygen vacancies in amorphous In–Ga–Zn oxide (In:Ga:Zn = 1:1:4)", "cell": {"name": "cell 6, site 108", "atoms_with_no_defect": "In12 Ga12 Zn48 O84", "side_Å": 12.51, "film's_density_g/cm³": 5.7}, "charge": "+1", "metals_about_the_vacant_site_in_the_perfect_film": "InZn2", "about_this_form": ["A wider search in r²SCAN has since found a lower form at this site and charge."], "electrons": "one more than O²⁻, OH⁻, H⁻ and H₂ need", "spin's_spread": {"r²SCAN": 0.079, "LAK": 0.075, "HSE06": 0.068}, "atom_with_the_most_spin_in_its_sphere": {"r²SCAN": "In 9", "LAK": "In 9", "HSE06": "In 9"}, "nuclei,_which_are_any_H_and_the_atoms_with_the_most_spin_or_contact_density": [{"nucleus": "¹¹⁵In of atom 9", "neighbours": "O at 2.02, 2.05 and 2.07 Å; nearest metal Zn at 3.10 Å", "from_the_defect_Å": 1.91, "in_the_perfect_film": "O at 2.01, 2.05, 2.07 and 2.17 Å; nearest metal Zn at 2.96 Å", "moved_from_there_Å": 0.33, "spin_in_s,_p_and_d": {"r²SCAN": "0.039 0.058 0.010", "LAK": "0.040 0.065 0.008", "HSE06": "0.048 0.062 0.010"}, "isotropic_coupling_MHz": {"r²SCAN": 1159, "LAK": 1149, "HSE06": 1287}, "principal_values_MHz": {"r²SCAN": [1092, 1094, 1291], "LAK": [1077, 1078, 1292], "HSE06": [1212, 1214, 1436]}}, {"nucleus": "¹⁷O of atom 127", "neighbours_(and_how_many_O_each_metal_has)": "Zn at 1.91 Å (4 O), Zn at 1.96 Å (4 O), In at 2.05 Å (3 O)", "from_the_defect_Å": 3.22, "in_the_perfect_film": "Zn at 1.92 Å (4 O), Zn at 1.96 Å (4 O), In at 2.05 Å (4 O)", "moved_from_there_Å": 0.11, "spin_in_s,_p_and_d": {"r²SCAN": "0.003 0.088 0.000", "LAK": "0.003 0.087 0.000", "HSE06": "0.003 0.085 0.000"}, "isotropic_coupling_MHz": {"r²SCAN": -23.6, "HSE06": -21.7}, "principal_values_MHz": {"r²SCAN": [-6.4, -7.0, -57.4], "LAK": [-11.0, -11.6, -58.4], "HSE06": [-4.7, -5.2, -55.0]}}, {"nucleus": "⁶⁷Zn of atom 70", "neighbours": "O at 1.90, 1.93 and 2.01 Å; nearest metal Zn at 2.75 Å", "from_the_defect_Å": 1.76, "in_the_perfect_film": "O at 1.91, 1.92, 1.95 and 2.09 Å; nearest metal Zn at 3.00 Å", "moved_from_there_Å": 0.24, "spin_in_s,_p_and_d": {"r²SCAN": "0.019 0.037 0.012", "LAK": "0.019 0.039 0.012", "HSE06": "0.022 0.040 0.010"}, "isotropic_coupling_MHz": {"r²SCAN": 82, "LAK": 77, "HSE06": 91}, "principal_values_MHz": {"r²SCAN": [73, 75, 98], "LAK": [67, 69, 95], "HSE06": [82, 83, 108]}}, {"nucleus": "¹⁷O of atom 151", "neighbours_(and_how_many_O_each_metal_has)": "Ga at 1.87 Å (4 O), Zn at 1.89 Å (4 O), Zn at 1.96 Å (3 O)", "from_the_defect_Å": 2.84, "in_the_perfect_film": "Ga at 1.82 Å (4 O), Zn at 1.88 Å (4 O), Zn at 1.96 Å (4 O)", "moved_from_there_Å": 0.21, "spin_in_s,_p_and_d": {"r²SCAN": "0.003 0.062 0.000", "LAK": "0.003 0.061 0.000", "HSE06": "0.004 0.060 0.000"}, "isotropic_coupling_MHz": {"r²SCAN": -26.7, "LAK": -29.0, "HSE06": -26.3}, "principal_values_MHz": {"r²SCAN": [-14.6, -14.6, -51.0], "LAK": [-17.8, -17.9, -51.4], "HSE06": [-14.3, -14.5, -50.0]}}, {"nucleus": "⁶⁷Zn of atom 45", "neighbours": "O at 1.92, 1.95 and 1.96 Å; nearest metal Ga at 2.70 Å", "from_the_defect_Å": 1.92, "in_the_perfect_film": "O at 1.92, 1.93, 1.96 and 2.08 Å; nearest metal Ga at 2.75 Å", "moved_from_there_Å": 0.08, "spin_in_s,_p_and_d": {"r²SCAN": "0.009 0.025 0.018", "LAK": "0.008 0.026 0.017", "HSE06": "0.011 0.028 0.014"}, "isotropic_coupling_MHz": {"r²SCAN": 38.0, "LAK": 32.4, "HSE06": 45.6}, "principal_values_MHz": {"r²SCAN": [29.5, 33.5, 51.1], "LAK": [23.3, 27.4, 46.5], "HSE06": [37.2, 40.5, 59.1]}}, {"nucleus": "¹¹⁵In of atom 1", "neighbours": "O at 2.11, 2.11, 2.12, 2.14 and 2.17 Å; nearest metal In at 3.15 Å", "from_the_defect_Å": 3.03, "in_the_perfect_film": "O at 2.07, 2.09, 2.14, 2.23 and 2.28 Å; nearest metal Ga at 3.05 Å", "moved_from_there_Å": 0.18, "spin_in_s,_p_and_d": {"r²SCAN": "-0.001 -0.001 0.000", "LAK": "-0.001 -0.001 0.000", "HSE06": "-0.001 -0.001 0.000"}, "isotropic_coupling_MHz": {"r²SCAN": -22.1, "LAK": -23.1, "HSE06": -21.0}, "principal_values_MHz": {"r²SCAN": [-21.4, -22.1, -22.7], "LAK": [-22.3, -23.0, -24.0], "HSE06": [-20.3, -21.0, -21.6]}}], "ESR_pattern's_standard_deviation_mT": {"whole": {"r²SCAN": 119.4, "LAK": 118.4, "HSE06": 132.5}, "without_the_nucleus_that_adds_most": {"r²SCAN": 3.0, "LAK": 2.8, "HSE06": 2.7}}, "run_times": ["r²SCAN single point with spin, and hyperfine couplings, in VASP (155 atoms): 1,507 s on 16 vCPUs (AMD EPYC).", "LAK single point with spin, and hyperfine couplings, in VASP (155 atoms): 1,573 s on 16 vCPUs (Intel Xeon).", "HSE06 single point with spin, and hyperfine couplings, in VASP (155 atoms): 3,744 s on 32 vCPUs (Intel Xeon)."]}